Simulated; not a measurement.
{"formula": "V2O5", "space_group": "Pmmn", "property": "the gap in a hybrid whose exact exchange follows the crystal's screening at every distance", "method": {"name": "a range-separated dielectric-dependent hybrid, starting from the crystal as relaxed in r²SCAN+rVV10", "program": "dft", "run_in": "DD-RSH-CAM", "in_general": "DD-RSH-CAM (Chen et al., 2018, Phys. Rev. Materials 2, 073803) has full exact exchange at short range, and at long range a share 1/ε∞, by r²SCAN. Elements beyond Ni bring spin–orbit coupling, except beside some lanthanides. Zero-point motion is omitted. On 37 semiconductors without O or Cu, at measured cells, its mean error was 0.16 eV, and plain HSE06's 0.22. Many oxides' gaps are 0.5 to 1 eV too wide. The DFT code gives the permittivity, the screening and the levels. Our own scripts fit the range, and find the band edges, taking levels between the k-mesh's points from a like hybrid of shorter range.", "caveats": ["Where a band edge is made of d levels whose shell isn't full, DD-RSH-CAM's gap can be far too wide: by 1 to 3 eV in the monoxides from MnO to NiO (Liu et al., 2020, J. Phys.: Condens. Matter 32, 015502). In our tests it is 0.7 eV too wide in TiO₂, whose shell is empty, and in LiCoO₂, whose cobalt has no moment, it is 6.5 eV where HSE06 gives 4.2."]}, "notes": ["Where a band edge is made of d levels whose shell isn't full, DD-RSH-CAM's gap can be far too wide: by 1 to 3 eV in the monoxides from MnO to NiO (Liu et al., 2020, J. Phys.: Condens. Matter 32, 015502). In our tests it is 0.7 eV too wide in TiO₂, whose shell is empty, and in LiCoO₂, whose cobalt has no moment, it is 6.5 eV where HSE06 gives 4.2."], "caution": "Some of these results are doubtful; see the notes after them.", "values": {"band_gap_by_DD-RSH-CAM_in_eV": 4.48, "excess_of_the_least_direct_gap_over_the_band_gap_by_DD-RSH-CAM_in_eV": 0.37, "electronic_permittivity_by_r²SCAN": 5.26, "inverse_range_of_the_screening_in_Å⁻¹": 1.33}, "structure": {"origin_choice": 2, "cell": {"a": 3.535, "b": 11.564, "c": 4.222}, "sites": [["V", "4e", 0.25, 0.1018, 0.1118], ["O", "2a", 0.25, 0.25, 1.0064], ["O", "4e", 0.25, 0.1032, 0.4852], ["O", "4e", 0.25, 0.5687, 0.9962]], "relaxed_in": "r²SCAN+rVV10", "starting_structure": "a measured one from the Crystallography Open Database"}, "notes_on_the_results": {"notes": ["The DFT code calculated the crystal as relaxed in r²SCAN+rVV10, with no atom moved, and made its orbitals self-consistent in the dielectric-dependent hybrid DD-RSH-CAM. Here its share of exact exchange falls from 100% at short range to 19.0% at long range, and the rest is PBE's. The share is half way down when two electrons are 0.36 Å apart.", "The share at long range is the inverse of the electronic permittivity, which by perturbation theory in r²SCAN is 5.26, the mean of the principal values 3.89, 5.74 and 6.15. One share is a rough description of screening that differs so much by direction.", "The inverse range, μ = 1.33 Å⁻¹, is fitted to the screening, as calculated at 736 wavevectors in the random-phase approximation on r²SCAN's bands.", "Band gap in DD-RSH-CAM, without spin–orbit coupling: 4.48 eV, indirect, from a point near k = (0.47, 0, 0.5) to Γ. The least direct gap is 4.85 eV, at the zone-boundary point k = (0, 0, 0.5). Here k is in the reciprocal axes of the conventional cell."]}, "run_times": {"this_calculation": ["r²SCAN DFPT permittivity and Born charges with their ground state (14 atoms, 100 k-points, further k-points of its own for the field's response): 11 s on 16 vCPUs (AMD EPYC).", "RPA@r²SCAN dielectric matrix at one q-point with its ground state (14 atoms, 4 k-points, 720 empty bands, 150 eV screening cutoff): 13 s on 16 vCPUs (AMD EPYC).", "DD-RSH-CAM single point (14 atoms, 64 k-points): 43 s on 16 vCPUs (AMD EPYC).", "DD-RSH-CAM's screened stand-in single point with band energies (14 atoms, 64 k-points, bands at 3 k-points): 58 s on 16 vCPUs (AMD EPYC).", "Together these used 33 vCPU-minutes."]}}